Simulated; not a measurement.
{"formula": "RbCeNiSe3", "space_group": "Cmcm", "property": "orbital make-up of the electronic states", "method": {"name": "r²SCAN+rVV10, with Löwdin's projections of the states", "program": "our DFT code", "known_error": "In our tests on 61 crystals, our DFT code and VASP agreed within 0.05 eV on a centre and 1 point on a share nine times in ten, but another choice of orbitals often changes a share by 10 to 60% of itself, and typically moves a centre by 0.1 eV, or by 0.3 for an early metal's d and 0.7 for a metal's p."}, "notes": ["Our DFT code projects the states on free atoms' orbitals, made orthogonal by Löwdin's method, and our own script averages over energy, so counts and shares are approximate.", "A shell's centre is the mean energy of the middle 80% of its filled states, over all its element's atoms, and its marks are the means around their 10% and 90% points. Its count includes its share of the bonds, so a formally empty shell has one too.", "Energies are from the valence-band top, and states are counted down to −12 eV, or −17 for Rb 4p, Ce 5d and Se 4p. A shell may have gaps between its marks, so its centre is a mean and needn't be a level. Weight in a distant band can pull a mark far out, and the centre too.", "The shares of the highest filled and the lowest empty state are means over any states that are degenerate with them. Those within 0.3 eV can differ, since a flatter band nearby can outweigh that state.", "The rest of the states lies in shells that aren't named, such as most elements' outer s, or in no orbital, as between the atoms. Most metals' empty p shells aren't projected on, so their neighbours' counts and shares take in part of that weight.", "The d shell of Ce is wide enough to take in part of the neighbours' states, so its weight in the filled states can be too high.", "These states are calculated without spin–orbit coupling, which would split Ce 4f, Rb 4p and Se 4p.", "The remaining notes are on the crystal's structure and ground state.", "r²SCAN leaves the 4f electron of trivalent Ce at the Fermi level, which can make an insulator a metal. A partly filled 4f shell has several states in r²SCAN, and a calculation can end in one that is up to 0.1 eV per atom above the lowest.", "r²SCAN's large moments can open a gap in a chalcogenide or pnictide of Fe, Co or Ni that is really a metal, as FeSe is, though a real gap may also be over twice as wide.", "r²SCAN+rVV10 can choose the wrong magnetic order, or give one to a crystal that really has none."], "caution": "The crystal's structure or ground state is in some doubt; see the notes after the results.", "structure": {"cell": {"a": 4.134, "b": 14.727, "c": 10.901}, "sites": [["Rb", "4c", 0, 0.2597, 0.25], ["Ce", "4a", 0, 0, 0], ["Ni", "4c", 0, 0.5361, 0.25], ["Se", "4c", 0, 0.9449, 0.25], ["Se", "8f", 0, 0.3739, 0.5663]], "relaxed_in": "r²SCAN+rVV10", "starting_structure": "a calculated one from the Alexandria database"}, "values": {"filled_shells": {"Rb 4p": {"electrons_per_atom": 6.0, "centre_eV": -10.96, "lower_mark_eV": -11.2, "upper_mark_eV": -10.9}, "Ce 5d": {"electrons_per_atom": 2.2, "centre_eV": null, "lower_mark_eV": null, "upper_mark_eV": -0.9}, "Ce 4f": {"electrons_per_atom": 1.1, "centre_eV": -0.77, "lower_mark_eV": -2.4, "upper_mark_eV": -0.1}, "Ni 3d": {"electrons_per_atom": 8.6, "centre_eV": -1.82, "lower_mark_eV": -3.6, "upper_mark_eV": -0.3}, "Se 4p": {"electrons_per_atom": 4.7, "centre_eV": -2.55, "lower_mark_eV": -4.0, "upper_mark_eV": -0.9}}, "shares_within_0.3_eV_of_the_valence_band_top_percent": {"Ni 3d": 54, "Ce 4f": 21, "Se 4p": 16, "Ce 5d": 6, "the rest": 3}, "shares_within_0.3_eV_of_the_conduction_band_bottom_percent": {"Ce 4f": 79, "Ni 3d": 12, "Se 4p": 6, "Ce 5d": 1, "the rest": 1}, "shares_of_the_highest_filled_state_percent": {"Ce 4f": 46, "Ni 3d": 36, "Se 4p": 16, "the rest": 2}, "shares_of_the_lowest_empty_state_percent": {"Ce 4f": 60, "Ni 3d": 29, "Se 4p": 6, "Ce 5d": 3, "the rest": 3}}, "ground_state": {"method": "r²SCAN+rVV10", "program": "our DFT code", "energy_above_hull_meV_per_atom": 53, "magnetic_order": "antiferromagnetic"}, "notes_on_the_results": {"notes": ["Part of Ce 5d lies far down, among the s bands, which pull its lower mark down to −11.6 eV, and can pull its centre too, which comes out at −3.56 eV, so neither is given as a value.", "The highest energy at which Rb 4p holds most of the states is −10.83 eV, and the next band begins 5.65 eV above that.", "The remaining notes are on the crystal's structure and ground state.", "In its magnetic order, a distortion strains the crystal by up to 0.4% and shifts atoms by up to 0.08 Å, which is averaged out in the structure that is given."]}, "run_times": {"this_property": ["Our DFT code, r²SCAN+rVV10 single point with density of states (24 atoms, 48 k-points, 280-point k-mesh for the density of states, spin-polarised): 5.5 min on 16 vCPUs (AMD EPYC)."]}}